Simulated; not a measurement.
{"formula": "Ca5MgTe6", "space_group": "C2/m", "property": "point defect", "of": {"defect": "Mg vacancy"}, "method": {"name": "HSE06 supercell at one k-point, with the atoms held where r²SCAN+rVV10 left them after a search in PBEsol, and corrected for its size", "program": "VASP 6.6.1, with our DFT code for the band gap and the permittivities, and pydefect 0.10.1 for the correction", "known_error": "This sort of defect wasn't checked systematically, but donors' levels deeper than 0.1 eV were 0.3 eV from measured ones on average, and anion vacancies' 0.5 eV; it binds localised holes less deeply than our study in r²SCAN, by up to 2 eV in the widest gaps."}, "notes": ["Charges from +2 to −2 were calculated, in a supercell of 48 atoms whose images lie 11.8 Å apart. There, at one mean-value k-point, away from Γ, VASP relaxed 26 defect structures with PBEsol, and then, with r²SCAN+rVV10, the best at each charge that the defect held. A relaxation stops, often at its first step in the second functional, once it is predicted to gain under 4 meV more in the first or 8 meV in the second, and that gain is counted. One that runs out of steps may have up to 50 meV left. The size correction (after Kumagai and Oba) uses a static permittivity of 13.2 to 13.5 by axis.", "At a charge of 0 or above, the vacancy's holes can bond the anions around it in many ways. So further starting structures brought those anions together, or moved one towards the empty site. The most promising new structures, if any, were also relaxed in r²SCAN+rVV10, and count where it finds them clearly lower. A still lower one isn't ruled out.", "The remaining notes are on the crystal's structure and ground state.", "The gap in r²SCAN+rVV10 is typically 20 to 30% too narrow, by our tests.", "With spin–orbit coupling a gap in r²SCAN+rVV10 is usually too narrow, so it needn't be nearer the real one than the gap without."], "caution": "Some of these results are doubtful; see the notes after them.", "structure": {"cell": {"a": 7.693, "b": 13.328, "c": 7.691, "beta": 109.49}, "sites": [["Ca", "2a", 0, 0, 0], ["Ca", "4g", 0, 0.3307, 0], ["Ca", "4h", 0, 0.166, 0.5], ["Mg", "2d", 0, 0.5, 0.5], ["Te", "4i", 0.2592, 0, 0.7438], ["Te", "8j", 0.2425, 0.3384, 0.7435]], "relaxed_in": "r²SCAN+rVV10", "starting_structure": "a calculated one from the Alexandria database"}, "values": {"host_band_gap_eV": 2.37, "stable_charges": null, "transition_levels": [{"charges": "+2/-2", "above_valence_band_eV": null, "below_conduction_band_eV": null}]}, "ground_state": {"method": "r²SCAN+rVV10", "program": "our DFT code", "energy_above_hull_meV_per_atom": 21, "magnetic_order": "none"}, "repeats": [{"of": "the study of a defect in HSE06", "report": ["Where the record gives no value, any figure that this repeat has for it isn't a value either.", "Our DFT code repeated one HSE06 run for each charge that counts, on the structure that was picked from VASP's runs, with its own PAW files. Counting from the valence-band top, it has (+2/−2) unsettled at 0.23 eV (unsettled at 0.25 eV). VASP's values are in brackets. The gap, the step from the supercell's k-point to the true valence-band top and the permittivity weren't repeated. Our DFT code's orbitals weren't examined, so VASP's runs decide which states count.", "These further numbers aren't settled. A state at a charge of −1 isn't counted, since a carrier is bound less than in r²SCAN with its self-interaction taken out. If it is counted, then by our DFT code's own states, at +2, −1 and −2, the metastable (−1/−2) lies 0.16 eV above the valence-band top, and (+2/−2) lies 0.23 eV above the valence-band top.", "The repeat doesn't remove any doubt that the notes give."], "run_times": {"this_calculation": ["Our DFT code, HSE06 single point, 4 runs (1 k-point): from 99 s (47 atoms, charged cell) to 5.8 min (47 atoms, spin-polarised, charged cell) on 16 vCPUs (Intel Xeon), summing to 12 min.", "pydefect, finite-size charge corrections, 3 runs: 2 s each on 4 vCPUs (Intel Xeon), summing to 6 s.", "Our DFT code, r²SCAN+rVV10 single point with band energies (12 atoms, 4×4×4 k-mesh, bands at 26 k-points): 16 s on 16 vCPUs (Intel Xeon).", "Together these used 3.2 vCPU-hours."]}}], "notes_on_the_results": {"notes": ["VASP then ran HSE06 on three of the defect's structures and on the perfect cell, with the atoms held. Those are the states that were stable in r²SCAN or might become so, and the hybrid hasn't tested any other charge. The valence-band top is the perfect cell's highest level, moved by r²SCAN's step from its k-point to the true top, and the gap of 2.4 eV is HSE06's by our DFT code. These values leave out spin–orbit coupling, which narrows the ground state's gap by 0.27 eV.", "As the Fermi level rises through the gap, the defect's charge seems to go from +2 to −2. (+2/−2) isn't settled: at a charge of 0, a further hole may well be held like the one before it, but this method can't show by how much. The charge of +2 may not be stable at all, since the state at a charge of −1 may lie lower.", "Counting from the valence-band top, the study from r²SCAN+rVV10's energies, in the same gap, has (+2/−1) unsettled at 0.12 eV; (−1/−2) at 0.40 eV. That study's energy at a charge of −1 isn't plain r²SCAN's, whose self-interaction tends to spread a carrier. The trapped hole's energy is taken from its orbital, as calculated in the same structure without that carrier. Not all of that study's levels are settled.", "At a charge of −2, its 6 nearest Te (at first 3.05 Å away) move about 0.15 Å outwards. At a charge of +2, one Te atom nearby moves 2.5 Å, into the empty site, and then has 4 Te at 3.06 Å.", "With self-interaction taken out, the study in r²SCAN traps a hole 0.40 eV from the valence-band top, at a charge of −1. Methods can differ by half an eV or more on such a carrier, even on one structure.", "These further numbers aren't settled. A state at a charge of −1 isn't counted, since a carrier is bound less than in r²SCAN with its self-interaction taken out. If it is counted, then by HSE06's own states, at +2, −1 and −2, the metastable (−1/−2) lies 0.16 eV above the valence-band top, and (+2/−2) lies 0.25 eV above the valence-band top. The energy of so spread a hole depends on the cell. At its one k-point, the perfect crystal's highest filled level lies 0.22 eV below the valence-band top, and the hole gains up to 0.09 eV by exchange with itself.", "At a charge of +2 it has in effect become Te on Mg's site beside a vacancy of Te. No barrier to that change was calculated, so a plain vacancy may persist, with other levels. Only the nearest neighbours are listed, so longer bonds may be left out.", "The study in r²SCAN has these doubts, which the hybrid hasn't tested. With the Fermi level at the valence-band top, Ca on Mg's site and a distant vacancy of Ca together cost 0.5 eV less, so there this vacancy may turn into such a pair."]}, "run_times": {"this_property": ["Our DFT code, r²SCAN single point, 2 runs (12 atoms): 12 s (3×3×3 k-mesh) and 20 s (5×5×5 k-mesh) on 4 vCPUs (AMD EPYC).", "Our DFT code, r²SCAN single point with band energies (12 atoms, 3×3×3 k-mesh, bands at 73 k-points): 13 s on 16 vCPUs (AMD EPYC).", "Our DFT code, r²SCAN single point with band energies, 2 runs (12 atoms, 3×3×3 k-mesh): 17 s (bands at 23 k-points) and 18 s (bands at 32 k-points) on 4 vCPUs (AMD EPYC).", "Our DFT code, HSE06 single point with band energies, 2 runs (12 atoms, 3×3×3 k-mesh): 82 s (bands at 1 k-point) and 2.7 min (bands at 3 k-points) on 16 vCPUs (AMD EPYC).", "Our DFT code, r²SCAN single point with band energies (12 atoms, 4×4×4 k-mesh, bands at 4 k-points): 11 s on 4 vCPUs (AMD EPYC).", "Our DFT code, r²SCAN DFPT Γ-point phonons, permittivity and Born charges with their ground state (12 atoms, 36 k-points, further k-points of its own for the field's response): 73 s on 16 vCPUs (AMD EPYC).", "pydefect, finite-size charge corrections, 27 runs: 2 to 3 s each on 4 vCPUs, summing to 63 s.", "Its runs, timed or not, include those on the perfect crystal, and the semilocal search for the defect's structures."]}}